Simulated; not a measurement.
{"reaction": "YHCl2 → YCl2 + H", "what": "Loss of H from dichlorohydridoyttrium as a radical, in the gas", "about": "Each species is calculated as one uncharged molecule in vacuum, in its lowest form found, whatever its form in a real solid, liquid or vapour. Molecules are chosen to fill series, and some have never been made.", "series": ["Loss of H from MHCl2 as a radical, in the gas", "Loss of X from YCl2X as a radical, in the gas", "Loss of H from YHZ2 as a radical, in the gas"], "method": {"program": "The DFT code, in Gaussian basis sets, with all electrons and scalar relativity (X2C).", "structures": "Shapes, conformers and spins were searched with the learned potential OrbMol-v2. The lowest few of each spin were then relaxed in PBE0-D3(BJ), which also gave the harmonic vibrations. That used x2c-TZVPPall on C and H, and the energies' basis on other atoms.", "energies": "Single points on those structures, each with a search for lower electronic states, in x2c-TZVPPall (quadruple zeta from K on) with added diffuse functions, and with no counterpoise correction. Open shells are unrestricted, and so is a singlet where that lowers it. Each species has the spin that is lowest in ωB97M-V, which is the main method. ωB97M(2) is a double hybrid. Its second-order term can fail badly for a partly filled d shell, above all in the first row.", "CCSD(T)": "On restricted Hartree–Fock orbitals, in x2c-TZVPPall, plus MP2's change on going to x2c-QZVPPall with added diffuse functions. Hf to Hg instead have cc-pwCVTZ-PP and cc-pwCVQZ-PP, with core potentials. The valence is correlated, with any shells just under it, and the rest is frozen. It isn't extrapolated to a complete basis.", "thermal_terms": "An ideal gas at 1 bar, of rigid rotors with PBE0-D3(BJ)'s unscaled harmonic vibrations. The entropy of modes under about 100 cm⁻¹ is damped by Grimme's formula. Only one conformer counts, so entropies and free energies of floppy molecules are rough. All the methods share these terms, and the spin–orbit shift.", "charges_and_bond_orders": "Intrinsic charges and spin populations come from the DFT code's own form of intrinsic atomic orbitals, and bond orders are Wiberg–Mayer indices in similar orbitals.", "spin_orbit_coupling": "Its shift is that of self-consistent two-component PBE0, in a triple-zeta basis with spin–orbit core potentials on heavy atoms. A light degenerate radical has its first-order lowering instead, and a free F, Cl or Br atom has its hydride's shift plus that lowering (an atom's from the DFT code's built-in PBE atom)."}, "check_against_measurements": "This reaction counts as unchecked, as the check had too few cases like it. On 30 measured transition metals' bond enthalpies (nearly all to F, Cl or methyl, and none of them to Zr or Hf), ωB97M-V is off by a mean of 18 kJ/mol (4.8%), and passes the marks that were set beforehand.", "check_of_the_search": "Of 139 random reactions that were searched again, with 2.5 times the effort and other random starts, 0 of 263 species and 2 of 32 saddles came out over 4 kJ/mol lower. The largest fall in a barrier was 41 kJ/mol (13%). The reaction enthalpies moved by a mean of 0.1 kJ/mol (0.04%). That leaves out 1 whose repeat hadn't ended.", "products_less_reactants": {"enthalpy_at_298_K_kJ_per_mol": {"ωB97M-V": 302.8, "PBE0-D3(BJ)": 281.6, "r²SCAN-D4": 286.9, "ωB97M(2)": 288.1, "CCSD(T)": 298.0}, "agreement": "The 5 values agree on its sign. They span 21 kJ/mol, or 7% of ωB97M-V's.", "its_parts_kJ_per_mol": {"ωB97M-V electronic energy": 311.5, "spin–orbit shift": 0.0, "PBE0-D3(BJ) zero-point energy": -12.1, "heating to 298 K": 3.4}, "PBE0-D3(BJ)_entropy_at_298_K_J_per_mol_K": 102, "ωB97M-V_Gibbs_energy_at_1_bar_kJ_per_mol": {"298 K": 272, "500 K": 251, "700 K": 229}, "D3(BJ)_dispersion's_part_of_PBE0's_value_kJ_per_mol": -0.7}, "the_broken_bond_in_PBE0-D3(BJ)": {"ligand": "H", "distances_Å": {"Y–H": 1.965}, "bond_order": 0.79, "relaxed_force_constant_N_per_m": 130, "ligand's_intrinsic_charge_e": -0.41, "ligand's_Bader_charge_e": -0.66, "electronic_energy_to_part_the_unrelaxed_fragments_kJ_per_mol": 290, "their_relaxation_afterwards_kJ_per_mol": {"the rest": -1, "the ligand": 0}}, "ceilings_on_the_rate": {"method": "A rough ceiling, as no path was searched: the equilibrium constant, times the rate at which the two products would rejoin if every collision of hard spheres 5 Å across did so, and at most kT/h. A barrier to rejoining, a change of spin or the need to line up makes the real rate lower, perhaps by powers of ten. It's the forward rate alone, in the high-pressure limit, so a small molecule at a reactor's pressure can be far slower, and a surface far faster. The rates aren't checked against measurements, and an error of 10 kJ/mol changes one 8-fold at 300 °C. The methods share their entropies, whose error can be tenfold too, and isn't in the spread.", "200 °C": {"log10_of_the_rate_per_s": {"ωB97M-V": -17.4, "PBE0-D3(BJ)": -15.1, "r²SCAN-D4": -15.7, "ωB97M(2)": -15.8, "CCSD(T)": -16.9}, "spread_across_methods_in_powers_of_ten": 2.3, "in_ωB97M-V": {"set_by": "the products' parting", "ΔH_kJ_per_mol": 304, "log10_of_the_prefactor_of_exp(−ΔH/RT)_per_s": 16.1}}, "300 °C": {"log10_of_the_rate_per_s": {"ωB97M-V": -11.6, "PBE0-D3(BJ)": -9.6, "r²SCAN-D4": -10.1, "ωB97M(2)": -10.2, "CCSD(T)": -11.1}, "spread_across_methods_in_powers_of_ten": 1.9, "in_ωB97M-V": {"set_by": "the products' parting", "ΔH_kJ_per_mol": 304, "log10_of_the_prefactor_of_exp(−ΔH/RT)_per_s": 16.1}}, "400 °C": {"log10_of_the_rate_per_s": {"ωB97M-V": -7.5, "PBE0-D3(BJ)": -5.8, "r²SCAN-D4": -6.2, "ωB97M(2)": -6.3, "CCSD(T)": -7.1}, "spread_across_methods_in_powers_of_ten": 1.6, "in_ωB97M-V": {"set_by": "the products' parting", "ΔH_kJ_per_mol": 304, "log10_of_the_prefactor_of_exp(−ΔH/RT)_per_s": 16.1}}}, "species": [{"species": "YHCl2", "name": "dichlorohydridoyttrium", "formula": "HCl2Y", "spin": "singlet", "starts_relaxed": {"by the learned potential": 16, "by DFT, until clearly higher": 3}, "in_PBE0-D3(BJ)": {"bonds_to_the_centre": [{"ligand": "H", "count": 1, "distances_Å": {"Y–H": 1.965}, "bond_order": 0.79, "relaxed_force_constant_N_per_m": 130, "ligand's_intrinsic_charge_e": -0.41}, {"ligand": "Cl", "count": 2, "distances_Å": {"Y–Cl": 2.438}, "bond_order": 0.93, "relaxed_force_constant_N_per_m": 189, "ligand's_intrinsic_charge_e": -0.45}], "angles_degrees": {"Cl–Y–Cl": [125], "Cl–Y–H": [117]}, "centre's_charge_e": {"intrinsic": 1.3, "Bader": 2.12}, "dipole_moment_D": 0.34, "highest_filled_level_eV": -7.75, "orbital_gap_eV": 5.14, "zero_point_energy_kJ_per_mol": 16.8, "entropy_at_298_K_J_per_mol_K": 322, "strongest_harmonic_infrared_bands_[cm⁻¹,km/mol]": [[345, 50], [478, 267], [1506, 481]], "atoms_Å": "Y 0.000 0.000 0.000; H 0.828 -1.159 -1.354; Cl 0.176 2.408 -0.333; Cl -1.103 -1.091 1.880"}}, {"species": "YCl2", "name": "yttrium dichloride", "formula": "Cl2Y", "spin": "doublet", "⟨S²⟩_in_ωB97M-V": 0.75, "starts_relaxed": {"by the learned potential": 8, "by DFT, until clearly higher": 3}, "in_PBE0-D3(BJ)": {"bonds_to_the_centre": [{"ligand": "Cl", "count": 2, "distances_Å": {"Y–Cl": 2.416}, "bond_order": 1.0, "relaxed_force_constant_N_per_m": 193, "ligand's_intrinsic_charge_e": -0.42}], "angles_degrees": {"Cl–Y–Cl": [125]}, "centre's_charge_e": {"intrinsic": 0.84, "Bader": 1.48}, "centre's_intrinsic_spin_population": 1.0, "dipole_moment_D": 3.05, "highest_filled_level_eV": -5.04, "orbital_gap_eV": 2.55, "zero_point_energy_kJ_per_mol": 4.7, "entropy_at_298_K_J_per_mol_K": 309, "strongest_harmonic_infrared_bands_[cm⁻¹,km/mol]": [[350, 23], [376, 106]], "atoms_Å": "Y 0.000 0.000 0.000; Cl 2.415 -0.073 0.029; Cl -1.364 0.538 -1.920"}}, {"species": "H", "name": "hydrogen atom", "formula": "H", "smiles": "[H]", "spin": "doublet", "⟨S²⟩_in_ωB97M-V": 0.75}], "run_times": ["search over shapes, conformers and spins, with the learned potential OrbMol-v2, 2 runs (3 to 4 atoms): 12 to 16 s each on 4 vCPUs (AMD EPYC).", "PBE0-D3(BJ) relaxations and vibrations, in the DFT code, 3 runs (1 to 4 atoms): 4 to 143 s each on 4 vCPUs (AMD EPYC, Intel Xeon).", "single points in four functionals, with PBE0's charges and bond orders, in the DFT code, 3 runs (1 to 4 atoms): 7 to 86 s each on 4 vCPUs (AMD EPYC, Intel Xeon).", "PBE0 single points without and with spin–orbit coupling, in the DFT code, 3 runs (1 to 4 atoms): 3 to 21 s each on 4 vCPUs (AMD EPYC).", "CCSD(T) in a triple-zeta basis, and MP2 in a quadruple-zeta one, in the DFT code, 2 runs (3 to 4 atoms): 16 to 43 s each on 8 vCPUs (AMD EPYC).", "CCSD(T) in a triple-zeta basis, and MP2 in a quadruple-zeta one, in the DFT code (1 atoms): 2 s on 4 vCPUs (AMD EPYC).", "PBE0-D3(BJ) single points of the two unrelaxed fragments, in the DFT code (3 atoms): 14 s on 4 vCPUs (AMD EPYC)."]}